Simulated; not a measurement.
{"formula": "C28H14F10N4", "space_group": "P-1", "property": "relaxed structure and formation energy", "method": {"name": "r²SCAN+rVV10", "program": "dft", "known_error": "On molecular and organic crystals with hydrogen in our tests, none with a Hubbard U, it put 14 formation energies 0.1 eV per atom below their measured enthalpies, and made volumes 5% too small, on average. Its competing phases and elements may have used any of our builds. Put on one zero, their energies agreed within 0.13 meV per atom in nine of ten, but about one magnetic run in fifty ended in another state."}, "notes": ["A learned potential took the relaxation's first steps, and DFT finished it. No distortion of lower symmetry was looked for, except any that an order of spins or orbitals brings, so the crystal may be unstable against one.", "The hull is built from a list of measured and predicted phases of these elements, in the same method. Most of those were relaxed by a learned potential and then loosely by DFT, which in a few left the potential's cell as it was.", "The formation energy leaves out zero-point energy, which matters with so much hydrogen.", "The cohesive energy is relative to free atoms, and not to free molecules.", "An organic compound can lie far above the hull and still keep, since its bonds change only over high barriers.", "The groups are judged by their atoms' distances, and leave out bonds to metals.", "A label such as C1 counts that element's sites, in the structure's order.", "The formation energy is relative to graphite, H₂ molecules, N₂ molecules and F₂ molecules.", "Our list of phases has no other structure of this formula, so none was compared.", "In a crystal of molecules, the gap in r²SCAN+rVV10 was typically 35 to 45% narrower than by G₀W₀ in our tests."], "structure": {"cell": {"a": 7.24, "b": 7.512, "c": 11.567, "alpha": 96.77, "beta": 90.73, "gamma": 109.05}, "sites": [["C", "2i", 0.0281, 0.4445, 0.3167], ["C", "2i", 0.0223, 0.1858, 0.4292], ["C", "2i", 0.0189, 0.4822, 0.7795], ["C", "2i", 0.034, 0.7506, 0.6748], ["C", "2i", 0.1465, 0.8698, 0.7708], ["C", "2i", 0.1331, 0.6048, 0.8717], ["C", "2i", 0.1952, 0.7988, 0.8674], ["C", "2i", 0.3537, 0.1718, 0.1956], ["C", "2i", 0.3611, 0.3195, 0.132], ["C", "2i", 0.4317, 0.0533, 0.3732], ["C", "2i", 0.4394, 0.21, 0.3089], ["C", "2i", 0.4516, 0.5071, 0.1817], ["C", "2i", 0.4638, 0.4533, 0.705], ["C", "2i", 0.4687, 0.6008, 0.6423], ["H", "2i", 0.1193, 0.2937, 0.4943], ["H", "2i", 0.2822, 0.0256, 0.1579], ["H", "2i", 0.296, 0.2884, 0.0439], ["H", "2i", 0.3553, 0.9084, 0.332], ["H", "2i", 0.3939, 0.3077, 0.6656], ["H", "2i", 0.4024, 0.5735, 0.5547], ["H", "2i", 0.4568, 0.6226, 0.1322], ["N", "2i", 0.0376, 0.9895, 0.5532], ["N", "2i", 0.4882, 0.9168, 0.5232], ["F", "2i", 0.0434, 0.7041, 0.2158], ["F", "2i", 0.1372, 0.5676, 0.4039], ["F", "2i", 0.2127, 0.0574, 0.7731], ["F", "2i", 0.1837, 0.5374, 0.9638], ["F", "2i", 0.3047, 0.9167, 0.9561]], "relaxed_in": "r²SCAN+rVV10", "before_relaxation": {"source": "a measured one from the Crystallography Open Database", "space_group": "P-1", "cell": {"a": 7.282, "b": 7.907, "c": 11.931, "alpha": 93.05, "beta": 93.59, "gamma": 113.31}, "sites": [["C", "2i", 0.0081, 0.4235, 0.3105], ["C", "2i", 0.0111, 0.1781, 0.4287], ["C", "2i", 0.0397, 0.5102, 0.7864], ["C", "2i", 0.0413, 0.7632, 0.6788], ["C", "2i", 0.1409, 0.8806, 0.7738], ["C", "2i", 0.1417, 0.6317, 0.8774], ["C", "2i", 0.1911, 0.8171, 0.8713], ["C", "2i", 0.357, 0.1814, 0.2007], ["C", "2i", 0.3666, 0.3286, 0.1394], ["C", "2i", 0.4301, 0.0576, 0.3763], ["C", "2i", 0.4393, 0.2136, 0.3131], ["C", "2i", 0.4552, 0.5074, 0.1895], ["C", "2i", 0.4645, 0.4593, 0.6991], ["C", "2i", 0.4714, 0.6052, 0.6376], ["H", "2i", 0.086, 0.278, 0.486], ["H", "2i", 0.298, 0.061, 0.169], ["H", "2i", 0.308, 0.305, 0.06], ["H", "2i", 0.354, 0.928, 0.34], ["H", "2i", 0.401, 0.336, 0.663], ["H", "2i", 0.412, 0.585, 0.561], ["H", "2i", 0.459, 0.609, 0.145], ["N", "2i", 0.0332, 0.9914, 0.5556], ["N", "2i", 0.4863, 0.9158, 0.5229], ["F", "2i", 0.0132, 0.6723, 0.2075], ["F", "2i", 0.1085, 0.548, 0.3976], ["F", "2i", 0.1943, 0.0637, 0.7745], ["F", "2i", 0.1949, 0.571, 0.972], ["F", "2i", 0.2897, 0.9368, 0.9607]]}}, "values": {"formation_energy_eV_per_atom": -0.271, "energy_above_hull_meV_per_atom": 406, "cohesive_energy_eV_per_atom": 5.21, "band_gap_eV": 2.26, "gap_is_direct": true, "least_direct_gap_eV": 2.26, "density_g_per_cm3": 1.68, "volume_Å3_per_atom": 10.53, "magnetic_order": "none", "covalent_groups_of_non_metals_per_formula_unit": {"C14H2F10N2": 1, "C14H12N2": 1}, "dimensions_of_bonding": 0, "is_polar": false, "nearest_neighbours_Å": {"C–H": 1.08, "C–N": 1.29, "C–F": 1.33, "C–C": 1.38}, "neighbours": {"C1, C3, C5, C6 and C7": "1 F at 1.33 Å and 2 C at 1.38 to 1.40 Å", "C2 and C10": "1 H at 1.09 Å, 1 N at 1.29 Å and 1 C at 1.45 Å (N–C–C 121 to 123°)", "C4 and C11": "3 C at 1.40 to 1.45 Å", "C8, C9, C12, C13 and C14": "1 H at 1.08 to 1.09 Å and 2 C at 1.38 to 1.40 Å (C–C–C 120°)", "H1, H2, H3, H4, H5, H6 and H7": "1 C at 1.08 to 1.09 Å", "N1 and N2": "1 C at 1.29 Å and 1 N at 1.38 Å (C–N–N 111 to 112°)", "F1, F2, F3, F4 and F5": "1 C at 1.33 Å"}, "lowest_mixture_of_other_formulas": [{"formula": "C", "share_of_atoms": 0.491}, {"formula": "NH4(HF)3F", "space_group": "R3c", "share_of_atoms": 0.429, "formation_energy_eV_per_atom": -1.365, "structure_is_from": "the Materials Project"}, {"formula": "CF4", "space_group": "C2/c", "share_of_atoms": 0.045, "formation_energy_eV_per_atom": -2.036, "structure_is_from": "the Materials Project"}, {"formula": "N2", "space_group": "P4_2/mnm", "share_of_atoms": 0.036, "formation_energy_eV_per_atom": -0.047, "structure_is_from": "the Materials Project"}], "energy_above_that_mixture_meV_per_atom": 406}, "measured": ["Measured at 153 K: a = 7.282 Å, b = 7.907 Å, c = 11.931 Å, α = 93.05°, β = 93.59° and γ = 113.31° (Vangala et al., Chemical Communications, 2002; COD 7114297). The relaxed volume is 6.0% smaller. In the measured cell, the relaxed fractional coordinates put every atom within 0.28 Å of its measured place."], "notes_on_the_results": {"notes": ["Its volume ends 6% smaller than in the measured structure from which it began. The calculation leaves out thermal and zero-point expansion.", "The strongest bonds, judged by their lengths, form separate C₁₄H₂N₂F₁₀ and C₁₄H₁₂N₂ groups, and the shortest contact between those is H–H at 2.36 Å. That joins two of one kind of part, and not parts of different kinds. Between atoms other than H it is F–F at 2.70 Å.", "No moments survive from a start with parallel spins.", "The band gap is direct, at the zone-boundary point k = (0, 0.5, −0.5). The valence bands are as high at the zone-boundary point k = (0, 0.5, 0), to within 0.01 eV. Here k is in the reciprocal axes of the conventional cell."]}, "run_times": {"relaxation_and_ground_state": ["The learned potential PET-MAD, first guess at the structure, which DFT may not use (56 atoms): 37 s on 4 vCPUs (AMD EPYC).", "r²SCAN+rVV10 single point (56 atoms, 18 k-points, spin-polarised): 35 s on 16 vCPUs (Intel Xeon).", "r²SCAN+rVV10 relaxation, 3 runs (56 atoms): from 13 s (18 k-points, 2 steps) to 74 s (18 k-points, 17 steps) on 16 vCPUs (Intel Xeon), summing to 2.1 min.", "r²SCAN+rVV10 single point with band energies, 3 runs (56 atoms, 18 k-points): from 13 s (bands at 15 k-points) to 36 s (bands at 95 k-points) on 16 vCPUs (Intel Xeon), summing to 67 s.", "Together these used 64 vCPU-minutes."]}}